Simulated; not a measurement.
{"formula": "LaAlH6", "space_group": "R-3m", "property": "surface energy and band edges", "of": {"face": "(1 1 -2 0)", "termination": "2 H, with LaAlH2 at 1.15 Å beneath it as cut"}, "method": {"name": "r²SCAN on a slab, with HSE06 for the band edges that are marked so", "program": "dft", "known_error": "In our tests on ten faces, ionisation energies were on average 0.4 eV off in HSE06 and 0.8 in r²SCAN, and up to 1.1 and 1.7 too low (MgO), and seven faces' affinities 0.3 and 0.4 eV off on average, and up to 0.9 and 1.2; the surface energy is untested."}, "notes": ["The band edges are the crystal's own, and leave out the face's states in the gap.", "The cut breaks 16.9 La–H (2.44 Å) bonds per nm², for the two new faces together.", "The slab is bare and stoichiometric. A learned potential (PET-OMat) chose its cut and starting positions, from which r²SCAN relaxed it, with its middle held. A reconstruction may have been missed.", "The remaining notes are on the crystal's structure and ground state.", "The gap in r²SCAN is typically 20 to 30% too narrow, by our tests."], "structure": {"cell": {"a": 6.522, "c": 6.298}, "sites": [["La", "3a", 0, 0, 0], ["Al", "3b", 0, 0, 0.5], ["H", "18h", 0.1175, 0.8825, 0.6741]], "relaxed_in": "r²SCAN", "starting_structure": "a calculated one from the Materials Project", "slab": {"atoms": 48, "thickness_A": 19.6, "surface_cell": {"a": 4.31, "b": 5.64, "gamma": 102.7}}}, "values": {"surface_energy_J_per_m2": 0.52, "ionisation_energy_eV": 6.02, "electron_affinity_eV": 3.07, "ionisation_energy_hse06_eV": 6.36, "electron_affinity_hse06_eV": 3.0, "gap_at_face_eV": 2.67, "filled_surface_states_above_valence_top_eV": 0.29, "tensile_surface_stress_averaged_over_directions_N_per_m": 0.5, "outer_atoms_move_out_from_slab_middle_A": {"H": 0.01}}, "ground_state": {"method": "r²SCAN", "program": "dft", "energy_above_hull_meV_per_atom": 0, "magnetic_order": "none"}, "run_times": {"this_property": ["The learned potential PET-OMat, first guess at the structure, which DFT may not use (8 atoms): 12 s on 4 vCPUs (AMD EPYC).", "The learned potential PET-OMat, screening and relaxations of candidate slabs, 3 runs (at most 128 atoms): from 65 s (1 face) to 14 min (13 faces) on 16 vCPUs (AMD EPYC), summing to 16 min.", "r²SCAN relaxation in a fixed cell (32 atoms, 12 k-points, cell with vacuum, 4 steps): 11 s on 4 vCPUs (Intel Xeon 6975P-C).", "r²SCAN relaxation in a fixed cell (48 atoms, 9 k-points, cell with vacuum, 5 steps): 13 s on 16 vCPUs (Intel Xeon).", "r²SCAN single point, 4 runs: from 3 s (8 atoms, 160 k-points) to 28 s (48 atoms, 16 k-points, cell with vacuum) on 4 vCPUs, summing to 62 s.", "r²SCAN relaxation in a fixed cell, 6 runs (cell with vacuum): from 7 s (32 atoms, 12 k-points, 5 steps) to 25 s (72 atoms, 9 k-points, 4 steps) on 16 vCPUs (Intel Xeon), summing to 1.8 min.", "r²SCAN single point, 4 runs (cell with vacuum): from 9 s (48 atoms, 20 k-points) to 23 s (72 atoms, 16 k-points) on 16 vCPUs (Intel Xeon), summing to 66 s.", "r²SCAN single point, 7 runs: from 11 s (8 atoms, 180 k-points) to 33 s (32 atoms, 20 k-points, cell with vacuum) on 4 vCPUs (Intel Xeon), summing to 2.5 min.", "r²SCAN single point with band energies, 4 runs (cell with vacuum): from 27 s (48 atoms, 20 k-points, bands at 46 k-points) to 49 s (72 atoms, 16 k-points, bands at 16 k-points) on 16 vCPUs (Intel Xeon), summing to 2.5 min.", "r²SCAN single point with band energies, 2 runs (8 atoms, bands at 1 k-point): 6 s (128 k-points) and 6 s (5×5×5 k-mesh) on 4 vCPUs (Intel Xeon).", "HSE06 single point with band energies (8 atoms, 128 k-points, bands at 4 k-points): 8 s on 16 vCPUs (AMD EPYC).", "HSE06 single point, 4 runs (cell with vacuum): from 18 s (32 atoms, 9 k-points) to 45 s (48 atoms, 4 k-points) on 16 vCPUs (Intel Xeon), summing to 1.9 min.", "Together these used 6.6 vCPU-hours.", "These runs were for 4 cuts of its faces together."]}}